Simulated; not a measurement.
{"material": "amorphous Ge₂₈As₂₇Se₂₅Te₂₀", "family": "selector and phase-change alloys", "design": {"base": "Se", "second": "As", "second_percent": 27, "third": "Te", "third_percent": 20, "fourth": "Ge", "fourth_percent": 28}, "nominal_atomic_percent": {"As": 27.0, "Ge": 28.0, "Se": 25.0, "Te": 20.0}, "method": "One cell of this glass, which learned potentials quenched from the melt and DFT then relaxed. One cell's values scatter about the glass's. The melts were cooled under a load, which was chosen to bring six trial glasses near their measured densities. So fast a quench leaves more disorder than a real glass has, and the composition may really crystallise or unmix. VASP then calculated the cells in r²SCAN+rVV10 at one k-point, without spin. A cell counts as relaxed if no force is over 0.15 eV/Å. A learned potential proposes how the ions follow a strain or a field, and directions in which it slides are pinned. That can leave one cell's modulus a fifth too high. The moduli are Voigt's averages, an upper bound. Neighbours are counted within 0.4 Å of the sum of their covalent radii but not across four-membered rings, and their means are over the atoms. The mean bond length averages each kind of bond's median. The formation energy is from the elements' crystals and molecules, whose runs had their own cutoff and k-meshes, with no correction. The electrons' responses are plain r²SCAN's. The spectrum is of independent electrons on a finer mesh, with the empty bands raised by HSE06's shift. Tauc's line is fitted where α is 100,000 to 400,000 per cm. The index is at 1550 nm, from that spectrum alone. The index leaves out the defects' absorption, below the Tauc gap or under 0.25 eV in r²SCAN. A nearly gapless cell's index can be a fifth from the others'.", "check_against_measurements": {"summary": "Against measurements on chalcogenide films and glasses, this method's mean error, and its root-mean-square error in a change, were: density 3% low and 4% (32 cases, and 1 with no value); Young's modulus 14% low and 20% (32 cases); index 7% high and 11% (18 cases); dielectric constant κ 4% high and 24% (8 cases, and 2 with no value); Tauc gap 22% low and 29% (27 cases). Over amorphous materials of all sorts, they were 1% high and 2% for 50 bond lengths, and 1% high and 13% for 53 coordination numbers. Between like materials the Tauc gap did no better than predicting no change. There were too few cases to judge dielectric constant κ. No formation energy or thermal conductivity was compared.", "properties": {"density": {"bar": "met", "least_change_taken_as_resolved": "10%"}, "Young's modulus": {"bar": "missed, with an error in a change of 20%, against a bar of 13% and 44% for predicting no change", "least_change_taken_as_resolved": "22%"}, "refractive index": {"bar": "missed, with an error in a change of 11%, against a bar of 3.5% and 22% for predicting no change", "least_change_taken_as_resolved": "13%"}, "mean bond length": {"bar": "missed, with an error in a change of 2.7% among films, against a bar of 2% and 22% for predicting no change", "least_change_taken_as_resolved": "4%"}, "mean coordination number": {"bar": "missed, with an error in a change of 13% (15% among films), against a bar of 10% and 69% for predicting no change", "least_change_taken_as_resolved": "17%"}}, "failed": {"Tauc gap, between like materials": "an error in a change of 29%, against a bar of 9% and 24% for predicting no change"}}, "atoms_in_the_cell": {"As": 28, "Ge": 29, "Se": 26, "Te": 21}, "density_g_per_cm3": 4.866, "youngs_modulus_gpa": 25.103, "mean_coordination": 2.846, "mean_bond_length_angstrom": 2.5, "formation_energy_ev_per_atom": -0.024, "bulk_modulus_gpa": 17.538, "shear_modulus_gpa": 9.95, "failures": [], "structure_from_the_learned_potential": {"cubic_cell_side_angstrom": 14.452, "positions_angstrom": {"As": [[14.202, 10.054, 4.771], [12.646, 1.838, 11.454], [1.193, 13.083, 11.768], [2.355, 3.339, 7.903], [0.611, 2.302, 11.274], [10.607, 0.454, 6.474], [7.472, 9.104, 0.467], [13.102, 8.045, 1.008], [4.185, 5.608, 6.5], [9.53, 9.772, 11.436], [4.668, 13.407, 12.527], [13.793, 5.607, 12.725], [8.163, 0.796, 5.998], [1.126, 1.418, 9.004], [0.048, 0.269, 0.091], [0.225, 4.653, 10.608], [12.306, 11.71, 1.081], [9.693, 3.827, 9.529], [12.05, 8.988, 7.523], [12.617, 10.464, 9.447], [2.526, 5.487, 10.933], [3.86, 3.8, 9.786], [10.461, 13.164, 1.853], [13.811, 13.392, 2.111], [1.427, 8.363, 4.112], [7.657, 3.198, 6.723], [5.175, 7.739, 5.761], [10.48, 11.648, 10.045]], "Ge": [[5.952, 2.628, 12.14], [1.744, 12.04, 9.565], [5.574, 0.12, 0.219], [5.605, 11.923, 9.412], [12.521, 14.353, 13.165], [9.21, 11.377, 7.919], [6.277, 1.074, 2.675], [12.73, 9.864, 2.719], [7.101, 8.616, 2.938], [2.924, 4.346, 13.075], [8.378, 0.56, 11.379], [1.414, 11.854, 4.554], [14.399, 5.358, 3.046], [10.888, 8.467, 14.384], [13.931, 2.541, 0.87], [2.542, 9.658, 9.689], [0.803, 4.433, 14.295], [9.603, 8.938, 7.881], [2.368, 11.949, 2.275], [11.566, 2.208, 9.257], [8.97, 3.649, 4.716], [8.981, 7.326, 3.844], [5.778, 11.858, 3.121], [2.915, 1.083, 4.11], [1.999, 11.094, 13.026], [5.417, 3.602, 5.706], [2.918, 8.872, 6.007], [12.067, 3.876, 12.706], [10.592, 5.381, 7.757]], "Se": [[13.339, 12.437, 11.966], [7.512, 1.542, 13.607], [11.653, 8.978, 12.21], [7.238, 10.494, 4.395], [3.181, 11.216, 6.075], [11.601, 2.969, 0.396], [3.723, 2.097, 12.854], [9.558, 10.247, 0.854], [8.748, 1.406, 3.704], [6.59, 1.711, 10.09], [10.303, 13.907, 13.924], [5.172, 7.256, 3.41], [4.072, 1.937, 6.866], [6.257, 4.998, 12.168], [11.954, 0.203, 2.991], [10.295, 0.24, 8.85], [0.955, 10.796, 0.723], [8.779, 8.034, 9.907], [1.691, 8.185, 8.011], [1.636, 5.942, 1.481], [4.333, 11.252, 13.442], [10.196, 4.901, 11.618], [12.341, 6.058, 2.048], [4.102, 10.349, 2.416], [3.699, 13.363, 8.994], [7.079, 12.435, 7.597]], "Te": [[10.544, 12.313, 5.877], [5.134, 9.375, 9.56], [5.45, 5.628, 8.762], [7.142, 12.554, 1.042], [5.192, 13.934, 4.669], [0.808, 14.178, 5.376], [11.024, 8.795, 4.429], [8.54, 6.859, 6.536], [8.772, 5.086, 2.57], [14.375, 2.788, 3.41], [4.92, 5.537, 14.289], [13.54, 2.362, 7.57], [5.038, 3.401, 3.15], [1.451, 8.819, 11.904], [11.385, 4.026, 5.659], [0.374, 6.328, 5.371], [7.011, 12.57, 11.645], [8.782, 6.897, 14.147], [2.915, 14.347, 1.495], [14.029, 12.249, 8.053], [12.606, 6.727, 8.706]]}}, "structure_relaxed_by_dft": {"cubic_cell_side_angstrom": 14.502, "positions_angstrom": {"As": [[14.186, 10.152, 4.714], [12.835, 1.668, 11.599], [1.181, 13.076, 11.798], [2.379, 3.291, 7.849], [0.721, 2.214, 11.355], [10.615, 0.437, 6.574], [7.419, 9.183, 0.366], [13.109, 8.098, 0.896], [4.197, 5.634, 6.41], [9.492, 9.718, 11.36], [4.657, 13.511, 12.556], [13.737, 5.486, 12.785], [8.166, 0.856, 6.095], [1.187, 1.369, 9.018], [0.162, 0.142, 0.169], [0.153, 4.54, 10.683], [12.313, 11.742, 1.031], [9.977, 3.691, 9.669], [12.177, 8.913, 7.595], [12.683, 10.482, 9.476], [2.419, 5.526, 10.917], [3.818, 3.856, 9.767], [10.46, 13.216, 1.791], [13.846, 13.353, 2.163], [1.341, 8.432, 4.09], [7.708, 3.238, 6.866], [5.172, 7.843, 5.752], [10.497, 11.585, 10.005]], "Ge": [[5.978, 2.72, 12.219], [1.747, 12.064, 9.574], [5.563, 0.176, 0.218], [5.602, 11.949, 9.393], [12.611, 14.261, 13.307], [9.24, 11.286, 7.859], [6.544, 1.081, 2.649], [12.751, 9.893, 2.653], [7.145, 8.721, 2.824], [2.888, 4.453, 13.089], [8.415, 0.709, 11.375], [1.417, 11.9, 4.52], [14.332, 5.405, 3.027], [10.849, 8.483, 14.377], [14.138, 2.444, 0.952], [2.492, 9.674, 9.67], [0.795, 4.417, 14.364], [9.662, 8.836, 7.742], [2.317, 11.972, 2.224], [11.737, 2.041, 9.431], [9.164, 3.816, 4.971], [9.051, 7.498, 3.731], [5.796, 11.924, 3.064], [2.981, 1.144, 4.055], [2.002, 11.112, 13.046], [5.531, 3.643, 5.689], [2.846, 8.88, 5.988], [12.097, 3.652, 12.875], [10.575, 5.669, 8.248]], "Se": [[13.394, 12.357, 12.027], [7.53, 1.607, 13.665], [11.612, 8.918, 12.179], [7.231, 10.551, 4.354], [3.128, 11.243, 6.063], [11.793, 2.791, 0.557], [3.736, 2.214, 12.904], [9.54, 10.304, 0.735], [8.963, 1.561, 3.888], [6.564, 1.849, 10.133], [10.301, 13.949, 13.915], [5.27, 7.293, 3.41], [4.163, 1.945, 6.842], [6.212, 5.105, 12.136], [11.987, 0.147, 2.988], [10.566, 0.011, 8.937], [0.911, 10.784, 0.665], [8.818, 7.974, 9.809], [1.62, 8.197, 8.024], [1.576, 5.973, 1.504], [4.327, 11.313, 13.448], [9.937, 4.136, 12.057], [12.309, 6.095, 1.929], [4.089, 10.42, 2.386], [3.706, 13.4, 9.005], [7.106, 12.39, 7.581]], "Te": [[10.514, 12.399, 5.843], [5.087, 9.403, 9.536], [5.365, 5.728, 8.726], [7.136, 12.606, 0.968], [5.242, 14.026, 4.579], [0.861, 14.269, 5.298], [11.181, 8.81, 4.428], [8.373, 7.067, 6.218], [8.803, 5.116, 2.755], [14.414, 2.851, 3.492], [4.863, 5.725, 14.219], [13.627, 2.389, 7.687], [5.193, 3.351, 3.112], [1.396, 8.851, 11.897], [11.475, 4.203, 6.084], [0.2, 6.443, 5.349], [6.978, 12.72, 11.616], [8.747, 6.919, 14.245], [2.855, 14.407, 1.487], [14.064, 12.297, 8.079], [12.885, 6.784, 8.958]]}}, "run_times": ["melt and quench on a learned NEP in LAMMPS, and an anneal on PET-MAD-S 1.6, 6 runs (96 to 104 atoms): 1,155 to 1,262 s each on 4 vCPUs (AMD EPYC).", "r²SCAN+rVV10 relaxation in VASP, 6 runs (96 to 104 atoms): 306 to 1,061 s each on 16 vCPUs (AMD EPYC, Intel Xeon).", "r²SCAN response to a field in VASP, 4 runs (96 to 104 atoms): 1,879 to 3,099 s each on 16 vCPUs (AMD EPYC).", "r²SCAN+rVV10 force constants in VASP, 4 runs (96 to 104 atoms): 573 to 653 s each on 16 vCPUs (AMD EPYC).", "r²SCAN+rVV10 elastic constants in VASP, 6 runs (96 to 104 atoms): 694 to 1,499 s each on 16 vCPUs (AMD EPYC, Intel Xeon).", "HSE06 levels in VASP, 4 runs (96 to 104 atoms): 211 to 289 s each on 16 vCPUs (AMD EPYC).", "r²SCAN optical spectrum in VASP, 4 runs (96 to 104 atoms): 379 to 725 s each on 16 vCPUs (AMD EPYC, Intel Xeon)."]}